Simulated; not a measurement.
{"formula": "HfCuAl", "space_group": "Amm2", "property": "plasma frequency and Fermi velocity", "method": {"name": "r²SCAN", "program": "The DFT code and BoltzTraP2 26.3.1", "known_error": "In our tests on 28 metals, its plasma frequencies missed the measured ones by 13% in the median and were mostly too high, most of all in the magnets Fe and FeSn, at 1.7 and 2.6 times the measured."}, "notes": ["BoltzTraP2 interpolated the bands from 475 irreducible k-points. The sums over the Fermi surface are at 300 K, without spin–orbit coupling. The plasma frequency is Drude's, unscreened. All electrons are taken to have one mean free path λ, which isn't calculated. Correlations that make electrons heavier are left out.", "These are the figures of the magnetic order that is given, and can change much with that order.", "The remaining notes are on the crystal's structure and ground state.", "r²SCAN can give a metal moments that are too large, or that the real one lacks, and can choose the wrong order."], "structure": {"cell": {"a": 8.264, "b": 5.201, "c": 8.841}, "sites": [["Hf", "4c", 0.1817, 0, 0], ["Hf", "4c", 0.3068, 0, 0.3308], ["Cu", "2a", 0, 0, 0.495], ["Cu", "2b", 0.5, 0, 0.8289], ["Cu", "4d", 0, 0.2406, 0.2529], ["Al", "4c", 0.2373, 0, 0.6695], ["Al", "4e", 0.5, 0.2426, 0.074]], "relaxed_in": "r²SCAN", "starting_structure": "a calculated one from the Materials Project"}, "values": {"plasma_frequency_eV": 2.93, "rms_fermi_velocity_1e5_m_per_s": 3.08, "resistivity_times_mean_free_path_1e-16_ohm_m2": 19.2, "lowest_plasma_frequency_eV": 2.89, "highest_plasma_frequency_eV": 3.0, "resistivity_times_mean_free_path_along_best_axis_1e-16_ohm_m2": 18.4, "resistivity_times_mean_free_path_along_worst_axis_1e-16_ohm_m2": 19.8, "spin_polarisation_of_current_percent": -11}, "ground_state": {"method": "r²SCAN", "program": "dft", "energy_above_hull_meV_per_atom": 58, "magnetic_order": "ferromagnetic"}, "notes_on_the_results": {"notes": ["The plasma frequency is 3.00 eV along c, 2.90 along a and 2.89 along b, with a root mean square of 2.93.", "The resistivity times λ is 18.4 × 10⁻¹⁶ Ω m² along c, 19.4 along b and 19.8 along a, with a harmonic mean of 19.2.", "The mean plasma frequency is 1.95 eV for the majority spin and 2.18 eV for the minority spin, which add in squares. In these sums the two spins have 0.28 and 0.27 states per eV and atom, with root-mean-square velocities of 2.88 and 3.28 × 10⁵ m/s. With one relaxation time, the current's spin polarisation is 11%, in favour of the minority spin.", "The remaining notes are on the crystal's structure and ground state.", "The crystal lies 58 meV per atom above another structure of this formula, one from Alexandria in space group P-62m."]}, "run_times": {"this_property": ["r²SCAN single point with band energies, 5 runs (12 atoms, 480 k-points, spin-polarised): from 59 s (bands at 78 k-points) to 3.0 min (bands at 475 k-points) on 16 vCPUs (Intel Xeon), summing to 8.3 min.", "BoltzTraP2, band interpolation and Boltzmann transport, 3 runs (12 atoms, 16 bands): from 4 s (78 irreducible k-points) to 6 s (475 irreducible k-points) on 4 vCPUs (AMD EPYC), summing to 15 s.", "Together these used 2.2 vCPU-hours."]}}